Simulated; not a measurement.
{"formula": "Ga2SbAs", "space_group": "I-42d", "property": "Pockels effect", "method": {"name": "r²SCAN perturbation theory for χ⁽²⁾, the Raman tensors and the Born charges, and r²SCAN+rVV10 finite displacements for the vibrations at Γ, in a clamped cell at 0 K and at low optical frequency", "program": "The DFT code, with our own scripts for combining those by Veithen, Gonze and Ghosez's formula", "known_error": "The error of these figures isn't known, since our tests against measurement counted no such run."}, "notes": ["The values leave out spin–orbit coupling.", "The remaining notes are on the crystal's structure and ground state.", "Without spin–orbit coupling, a narrow gap in r²SCAN+rVV10 of a compound of Sb, Te, Hg or Tl can be too wide as well as too narrow.", "With spin–orbit coupling a gap in r²SCAN+rVV10 is usually too narrow, so it needn't be nearer the real one than the gap without."], "structure": {"cell": {"a": 5.88, "c": 11.717}, "sites": [["Ga", "8d", 0.2749, 0.25, 0.125], ["Sb", "4a", 0, 0, 0], ["As", "4b", 0, 0, 0.5]], "relaxed_in": "r²SCAN+rVV10", "starting_structure": "a calculated one from the Alexandria database"}, "values": {"largest_r_pm_per_V": null, "largest_n3r_pm_per_V": null, "largest_n3r_over_the_permittivity_along_the_field_pm_per_V": null}, "ground_state": {"method": "r²SCAN+rVV10", "program": "dft", "energy_above_hull_meV_per_atom": 17, "magnetic_order": "none"}, "notes_on_the_results": {"notes": ["This run failed a check, so its figures are only in these notes, as calculated, and aren't given as values. In r²SCAN+rVV10 the least direct gap is only 0.70 eV, just under our limit of 0.7 eV, below which a response of third order depends strongly on the gap, and may not be converged.", "The electrons' response keeps r²SCAN's own gap, which is about 0.7 eV on its k-mesh, though a mesh can miss the band edges. The cell is clamped, as above its acoustic resonances, so the part that a piezoelectric strain adds is left out.", "r in pm/V, with its electrons' and its ions' parts in brackets, and x, y and z along a, b and c: r₆₃ = +3.13 (+4.19, −1.06), r₄₁ = +3.12 (+4.17, −1.05), and symmetry gives the rest.", "The largest coefficient for any polarisation of the light and direction of the field is 3.61 pm/V, for light polarised at θ = 55° from z and φ = 45° from x, and a field at θ = 55° from z and φ = 45° from x. The clamped permittivity along that field is 15.1.", "Of that coefficient, taken as positive, the electrons give +4.82 pm/V and the ions −1.21. The ions' largest parts come from the vibrations at 258 cm⁻¹ (−0.39 pm/V, with its kinetic energy 53% on As and 46% on Ga), 240 cm⁻¹ (−0.35 pm/V, with 48% on Ga, 40% on As and 12% on Sb) and 257 cm⁻¹ (−0.30 pm/V, with 50% on As and 49% on Ga).", "The electrons' refractive index n at low frequency is 3.672 for light polarised across c and 3.680 along it. A field E changes the refractive index n by −n³rE/2.", "The product n³r reaches 179 pm/V, for about the same light and field as r.", "The ratio of n³r to the clamped permittivity along the field reaches 11.9 pm/V, for about the same light and field as r."]}, "run_times": {"this_property": ["r²SCAN DFPT Raman tensors and χ⁽²⁾ with their ground state (8 atoms, 4×4×4 k-mesh, 9×9×9 k-mesh for the density and further k-points of its own for the field's response): 10 min on 16 vCPUs (AMD EPYC).", "r²SCAN+rVV10 finite-difference Γ-point phonons with their ground state (8 atoms, 200 k-points): 6 s on one H100 GPU.", "r²SCAN DFPT permittivity and Born charges with their ground state (8 atoms, 200 k-points, further k-points of its own for the field's response): 61 s on 16 vCPUs (AMD EPYC).", "Together these used 3.0 vCPU-hours and 6 s of an H100."]}}